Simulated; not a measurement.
{"material": "amorphous SiO₂/largely crystalline HfO₂ with an oxide layer of 75% Zr and 25% Ce", "family": "dipole layers between amorphous silica and largely crystalline hafnia", "design": {"dopant": "Ce", "codopant": "Zr", "share": 75}, "added_cations_1e14_per_cm2": {"Ce": 1.81, "Zr": 5.44}, "method": "Learned potentials made this structure. NEP89 quenched the two films, and PET-MAD relaxed them, and then, with every mass set to 25 u, melted the middle of the stack at 5000 K, held it at 3200 K for 4.5 ps, cooled it to 1400 K in 9 ps and then to 100 K, and relaxed it. r²SCAN at 500 eV (PAW, Γ point, dipole correction) then relaxed it for up to 12 steps, towards 0.12 eV/Å. Atoms tagged 0 stayed where the potentials put them, and those tagged 2 moved as one body. The undoped stacks' and crystalline oxides' values were calculated beforehand in the DFT code, with the same PAW files. A threshold shift is the vacuum step of a blank, which is the same stack with a layer of HfO₂, less this stack's.", "check_against_measurements": "This method missed its check: for six elements, differences between mean shifts were 0.32 V off, where 0.25 was allowed and predicting no change gives 0.44. That supports a large change's direction, and not its size. The other quantities are unchecked. No measured shift was compared for Ce. No measured shift was compared for Zr.", "limits": "There is no silicon channel, gate metal or fixed charge, and the layer was put at the interface by hand. The potentials have no explicit long-range electrostatics. PET-MAD's energies favour large dipoles more than r²SCAN's do, so it probably exaggerates differences between layers. The slab's free faces can set its gap. The melt's height is fixed by an assumed volume for each oxide, which the added thickness mostly repeats.", "note": "This is one small glass. Its step scatters from glass to glass by 0.6 to 1.2 V, depending on the layer, so only the mean of many is a prediction. A state's shares are as the DFT code divides it among the atoms, and another division would give other shares.", "zero_of_the_shifts": "The blank only adds HfO₂ to HfO₂, which should shift nothing, yet its vacuum step lies 0.26 ± 0.05 V from that of the stack with no layer, for an unknown cause. So the zero of these shifts is unsure by about that much, and those from the blank were mostly more negative than the measured ones.", "threshold_shift_of_all_cells_V": {"mean": -0.289, "standard_error": 0.06, "cells": 124, "mean_from_the_stack_with_no_layer": -0.02}, "r2SCAN": {"vacuum_step_hafnia_less_silica_eV": -1.002, "slab_gap_eV": 1.302, "highest_filled_state_shares": {"O": 0.94, "Si": 0.01, "Hf": 0.03, "Zr": 0.02, "Ce": 0.0}, "lowest_empty_state_shares": {"O": 0.03, "Si": 0.0, "Hf": 0.0, "Zr": 0.0, "Ce": 0.96}, "threshold_shift_V": -0.643, "largest_force_left_eV_per_angstrom": 0.804, "dopants": {"Ce": {"effective_coordination_number": 5.34, "oxygen_bond_angstrom": 2.234, "share_of_its_oxygens_on_Si": 0.25, "share_of_its_oxygens_on_Hf": 0.5}, "Zr": {"effective_coordination_number": 4.95, "oxygen_bond_angstrom": 2.07, "share_of_its_oxygens_on_Si": 0.38, "share_of_its_oxygens_on_Hf": 0.42}}, "Si_O_Si_bridges": 42, "oxygens_on_one_Si": 12, "O_O_bonds": 0}, "structure_from_the_learned_potentials": {"cell_angstrom": [10.5, 10.5, 29.0], "elements": "O O O O O O Si Si Si O O O Si O Si Si Si Si O O O O O Si O O O Si O O Si O O O Si O O O Si O O Si O O O O O Si Si O Si O O O O O Si O O Si O Si O Si Si Si O O Si O O O O Hf Hf O Hf Hf O O Hf O O O Hf O O O O O O O Hf O Hf O O O O O Hf Hf O O O Hf Hf Hf O Hf O Hf O O O Hf O Hf O O O O O Hf O O O O O Hf O O Hf O Hf O O O Hf O O Hf Hf O O Zr Zr O Ce O O O O Zr O O O Zr O O O O O O Ce Zr O Zr", "tags": "110011000000110100011000011101011011011011000001000010111000010101010111122221121222212121222121212221222112111121121212212111122212111111112212111111111111111111111111", "positions_angstrom": [[8.761, 4.694, 11.498], [3.438, 5.357, 10.632], [2.245, 6.961, 5.863], [9.739, 0.756, 5.077], [1.343, 1.95, 11.321], [6.822, 10.158, 10.328], [4.377, 3.445, 6.645], [8.325, 4.834, 6.425], [2.793, 5.748, 6.792], [3.972, 4.904, 6.012], [1.731, 2.239, 8.715], [9.006, 8.667, 5.404], [3.95, 9.355, 11.104], [2.516, 9.679, 11.741], [6.05, 4.673, 8.653], [6.757, 9.685, 11.927], [5.438, 9.182, 6.481], [8.047, 7.608, 6.202], [8.058, 1.578, 6.848], [1.081, 4.338, 10.115], [4.0, 7.934, 10.313], [2.16, 9.079, 7.614], [0.265, 2.458, 6.653], [9.608, 6.411, 8.436], [4.755, 3.789, 8.205], [7.14, 3.892, 9.58], [1.551, 4.697, 12.647], [7.986, 1.855, 13.081], [3.973, 8.956, 5.806], [7.517, 2.438, 11.644], [6.451, 1.424, 6.725], [9.51, 5.362, 14.129], [0.361, 1.462, 17.951], [10.213, 9.863, 7.284], [0.201, 7.76, 10.734], [9.632, 2.695, 9.927], [1.187, 9.284, 5.206], [5.584, 6.038, 9.36], [5.941, 3.918, 14.433], [9.506, 5.06, 7.538], [9.504, 6.767, 10.085], [1.896, 5.259, 11.172], [5.422, 9.258, 8.124], [1.712, 4.614, 7.263], [3.032, 2.526, 6.531], [6.487, 8.022, 6.075], [5.645, 2.652, 6.013], [4.027, 6.491, 9.605], [9.346, 2.083, 5.987], [3.34, 6.514, 8.104], [2.411, 8.58, 6.078], [6.914, 4.845, 7.272], [7.468, 8.242, 12.186], [8.411, 7.38, 7.81], [0.43, 9.136, 9.845], [7.442, 0.304, 12.945], [0.798, 2.74, 10.027], [0.404, 7.352, 8.207], [8.251, 6.157, 5.488], [1.647, 2.975, 7.286], [6.047, 0.08, 5.922], [0.461, 8.596, 13.767], [5.942, 1.275, 8.258], [8.301, 3.415, 10.611], [10.173, 9.781, 5.663], [5.664, 10.467, 9.197], [8.738, 3.546, 5.503], [4.28, 0.059, 10.035], [0.667, 8.96, 8.228], [7.185, 2.706, 14.377], [3.725, 9.39, 18.167], [4.541, 3.142, 14.531], [3.565, 1.639, 17.958], [1.981, 4.418, 22.391], [8.978, 4.412, 22.397], [0.229, 0.277, 22.099], [0.234, 7.002, 23.492], [1.985, 0.24, 18.532], [5.45, 9.362, 20.248], [7.232, 5.528, 22.112], [7.185, 2.812, 19.792], [7.232, 0.278, 22.106], [5.483, 5.858, 23.923], [0.213, 2.999, 21.908], [3.73, 1.749, 23.492], [5.513, 1.602, 19.646], [1.979, 0.609, 23.909], [5.495, 4.021, 20.342], [5.478, 3.046, 23.877], [2.018, 9.451, 20.25], [1.989, 8.302, 23.855], [3.748, 8.251, 21.904], [0.225, 1.75, 23.491], [8.912, 4.138, 20.309], [3.739, 7.004, 23.492], [2.084, 10.467, 16.345], [8.985, 8.299, 23.869], [1.983, 8.202, 14.224], [1.985, 5.862, 23.915], [1.972, 3.049, 23.858], [5.484, 9.664, 22.388], [3.734, 8.164, 19.851], [8.981, 0.604, 23.917], [3.733, 0.278, 22.097], [5.489, 8.3, 23.867], [8.968, 0.179, 18.399], [7.929, 3.299, 16.485], [5.484, 4.413, 22.4], [7.139, 9.637, 18.312], [0.175, 8.049, 19.755], [2.075, 4.163, 20.169], [7.182, 8.143, 19.736], [5.475, 0.604, 23.915], [2.001, 1.665, 19.976], [8.923, 6.941, 20.16], [7.228, 1.75, 23.499], [9.012, 1.642, 19.867], [8.98, 9.663, 22.39], [7.304, 6.821, 18.162], [8.987, 5.856, 23.921], [3.738, 3.0, 21.911], [5.164, 0.454, 16.217], [3.736, 5.526, 22.107], [3.813, 2.961, 19.7], [9.881, 7.956, 14.779], [6.23, 4.449, 15.974], [1.114, 4.9, 15.7], [8.971, 3.047, 23.875], [7.226, 2.997, 21.914], [1.982, 9.668, 22.384], [7.184, 4.219, 18.324], [0.23, 5.525, 22.106], [8.856, 5.488, 18.745], [0.115, 4.205, 18.426], [0.256, 2.755, 19.788], [8.909, 9.41, 20.174], [9.548, 2.188, 13.318], [5.163, 9.419, 12.205], [5.4, 0.229, 18.161], [2.04, 6.978, 19.619], [0.228, 8.249, 21.906], [7.236, 7.004, 23.499], [5.558, 5.792, 17.681], [7.238, 8.248, 21.909], [0.245, 9.503, 18.409], [3.681, 1.565, 15.496], [1.894, 0.741, 12.815], [1.728, 7.317, 16.714], [1.94, 5.383, 18.115], [10.335, 6.754, 18.077], [7.495, 1.773, 17.802], [6.337, 5.071, 13.39], [5.17, 6.864, 19.415], [0.176, 0.972, 15.798], [9.15, 0.01, 16.388], [3.542, 0.515, 13.888], [1.473, 6.807, 10.904], [0.376, 3.809, 14.072], [8.811, 5.154, 16.663], [3.98, 4.462, 18.177], [0.433, 10.242, 13.876], [10.351, 8.155, 12.28], [4.468, 7.03, 16.572], [1.623, 2.148, 14.552], [8.084, 6.27, 12.688], [10.266, 6.356, 15.92], [9.729, 2.788, 15.796], [3.022, 8.436, 15.969]]}, "structure_after_r2SCAN": {"cell_angstrom": [10.5, 10.5, 29.0], "elements": "O O O O O O Si Si Si O O O Si O Si Si Si Si O O O O O Si O O O Si O O Si O O O Si O O O Si O O Si O O O O O Si Si O Si O O O O O Si O O Si O Si O Si Si Si O O Si O O O O Hf Hf O Hf Hf O O Hf O O O Hf O O O O O O O Hf O Hf O O O O O Hf Hf O O O Hf Hf Hf O Hf O Hf O O O Hf O Hf O O O O O Hf O O O O O Hf O O Hf O Hf O O O Hf O O Hf Hf O O Zr Zr O Ce O O O O Zr O O O Zr O O O O O O Ce Zr O Zr", "tags": "110011000000110100011000011101011011011011000001000010111000010101010111122221121222212121222121212221222112111121121212212111122212111111112212111111111111111111111111", "positions_angstrom": [[8.911, 4.268, 11.612], [3.328, 5.383, 10.585], [2.245, 6.961, 5.863], [9.739, 0.756, 5.077], [1.157, 2.167, 11.273], [6.689, 10.077, 10.309], [4.377, 3.445, 6.645], [8.325, 4.834, 6.425], [2.793, 5.748, 6.792], [3.972, 4.904, 6.012], [1.731, 2.239, 8.715], [9.006, 8.667, 5.404], [3.763, 9.394, 10.962], [2.281, 9.726, 11.444], [6.05, 4.673, 8.653], [6.49, 9.571, 11.868], [5.438, 9.182, 6.481], [8.047, 7.608, 6.202], [8.058, 1.578, 6.848], [0.948, 4.448, 9.945], [3.928, 7.958, 10.228], [2.16, 9.079, 7.614], [0.265, 2.458, 6.653], [9.608, 6.411, 8.436], [4.755, 3.789, 8.205], [7.188, 4.054, 9.668], [1.344, 4.83, 12.495], [7.672, 1.688, 12.898], [3.973, 8.956, 5.806], [7.462, 2.168, 11.354], [6.451, 1.424, 6.725], [9.018, 5.605, 13.731], [-0.3, 1.644, 17.493], [10.213, 9.863, 7.284], [0.037, 7.769, 10.669], [9.581, 2.653, 9.661], [1.187, 9.284, 5.206], [5.557, 6.022, 9.395], [5.437, 3.774, 13.895], [9.506, 5.06, 7.538], [9.399, 6.665, 10.06], [1.763, 5.345, 11.044], [5.422, 9.258, 8.124], [1.712, 4.614, 7.263], [3.032, 2.526, 6.531], [6.487, 8.022, 6.075], [5.645, 2.652, 6.013], [3.993, 6.493, 9.594], [9.346, 2.083, 5.987], [3.34, 6.514, 8.104], [2.411, 8.58, 6.078], [6.914, 4.845, 7.272], [7.133, 8.089, 12.05], [8.411, 7.38, 7.81], [0.25, 9.151, 9.797], [7.13, 0.162, 12.896], [0.715, 2.835, 9.901], [0.404, 7.352, 8.207], [8.251, 6.157, 5.488], [1.647, 2.975, 7.286], [6.047, 0.08, 5.922], [0.049, 8.664, 13.565], [5.942, 1.275, 8.258], [8.319, 3.241, 10.527], [10.173, 9.781, 5.663], [5.594, 10.474, 9.174], [8.738, 3.546, 5.503], [4.172, 0.104, 9.928], [0.667, 8.96, 8.228], [6.754, 2.647, 13.991], [2.991, 9.387, 17.695], [4.062, 2.975, 13.964], [2.984, 1.573, 17.56], [1.306, 4.498, 21.906], [8.303, 4.492, 21.912], [-0.446, 0.356, 21.614], [-0.44, 7.081, 23.007], [1.264, 0.342, 18.032], [4.75, 9.215, 19.678], [6.557, 5.607, 21.627], [6.552, 2.942, 19.28], [6.557, 0.358, 21.621], [4.809, 5.937, 23.438], [-0.461, 3.078, 21.423], [3.056, 1.828, 23.007], [4.936, 1.639, 19.197], [1.304, 0.688, 23.424], [4.82, 4.115, 19.819], [4.803, 3.126, 23.391], [1.306, 9.558, 19.75], [1.314, 8.381, 23.37], [3.073, 8.33, 21.418], [-0.45, 1.829, 23.006], [8.198, 4.28, 19.811], [3.064, 7.083, 23.006], [1.422, 10.668, 15.928], [8.31, 8.378, 23.384], [1.551, 8.188, 13.925], [1.31, 5.941, 23.43], [1.298, 3.128, 23.373], [4.81, 9.743, 21.902], [2.858, 8.165, 19.374], [8.306, 0.683, 23.432], [3.059, 0.358, 21.612], [4.814, 8.379, 23.382], [8.346, 0.397, 17.86], [7.409, 3.482, 16.003], [4.809, 4.492, 21.915], [6.556, 9.823, 17.863], [-0.511, 8.197, 19.268], [1.493, 4.249, 19.673], [6.662, 8.391, 19.329], [4.801, 0.683, 23.43], [1.338, 1.769, 19.487], [8.279, 7.105, 19.714], [6.553, 1.829, 23.014], [8.379, 1.771, 19.435], [8.305, 9.742, 21.905], [6.323, 6.885, 18.018], [8.312, 5.936, 23.436], [3.064, 3.079, 21.426], [4.58, 0.388, 15.905], [3.061, 5.605, 21.622], [3.184, 2.978, 19.196], [9.49, 8.203, 14.658], [5.64, 4.447, 15.382], [0.587, 5.057, 15.284], [8.297, 3.126, 23.39], [6.552, 3.076, 21.429], [1.308, 9.747, 21.898], [6.498, 4.364, 17.798], [-0.444, 5.604, 21.621], [8.136, 5.67, 18.301], [-0.533, 4.425, 18.002], [-0.398, 2.889, 19.282], [8.307, 9.607, 19.727], [9.214, 1.909, 13.281], [4.89, 9.437, 12.137], [4.675, 0.164, 17.827], [1.149, 7.028, 19.406], [-0.446, 8.329, 21.421], [6.562, 7.083, 23.013], [4.831, 5.724, 17.114], [6.563, 8.327, 21.424], [-0.448, 9.646, 17.885], [3.123, 1.611, 15.241], [1.57, 0.713, 12.565], [1.322, 7.394, 16.501], [1.432, 5.517, 17.775], [9.626, 6.947, 17.622], [7.027, 2.018, 17.335], [5.993, 4.823, 12.792], [3.556, 6.552, 18.461], [-0.439, 1.162, 15.225], [8.507, 0.272, 15.849], [3.05, 0.344, 13.78], [1.369, 6.906, 10.813], [-0.058, 3.952, 13.658], [8.104, 5.419, 16.216], [3.279, 4.211, 17.458], [0.04, 10.288, 13.502], [9.982, 8.118, 12.127], [4.057, 7.09, 15.828], [1.215, 2.288, 14.19], [7.712, 6.066, 12.168], [9.742, 6.48, 15.592], [9.266, 3.086, 15.397], [2.642, 8.466, 15.604]]}, "run_times": ["melt and quench of 2 cells with the learned potential PET-MAD, 64 runs (168 atoms): 2,177 to 7,781 s each on 4 vCPUs (AMD EPYC, Intel Xeon).", "r²SCAN relaxation, 128 runs (168 atoms): 385 to 3,536 s each on 16 vCPUs (AMD EPYC, Intel Xeon).", "HSE06 single point, 4 runs (168 atoms): 550 to 2,776 s each on 16 vCPUs (AMD EPYC, Intel Xeon)."]}